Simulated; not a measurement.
{"formula": "MgTaSn", "space_group": "P4/nmm", "property": "electric field gradients and quadrupole couplings", "method": {"name": "r²SCAN", "program": "dft", "known_error": "In our tests on 74 crystals, 83 quadrupole couplings of various elements lay typically 10% from the measured ones, and within 25% four times in five, though small ones can be far off."}, "notes": ["The gradients are for atoms at rest. Vzz is the tensor's principal value of largest size. A coupling is the size of eQVzz/h, for the isotope's tabulated quadrupole moment Q (Stone, IAEA, INDC(NDS)-0833, 2021).", "Spin–orbit coupling is left out, which can move the gradients at and beside Ta and Sn. In our tests it moved some heavy elements' by next to nothing, and Bi's in Bi₂Se₃ by over half.", "The remaining notes are on the crystal's structure and ground state.", "r²SCAN puts grey tin, the reference for Sn, about 0.1 eV per atom too far below white tin, the metal (against the real difference in Mehl et al., arXiv:2010.07168). So a metal's formation energy can be about 0.1 eV too high for each Sn atom, as our fit to measured intermetallics also finds, with a wide scatter. That changes its energy above the hull only where elemental Sn is a competing phase."], "caution": "Some of these results are doubtful; see the notes after them.", "structure": {"origin_choice": 2, "cell": {"a": 4.145, "c": 7.336}, "sites": [["Mg", "2c", 0.25, 0.25, 0.3209], ["Ta", "2a", 0.75, 0.25, 0], ["Sn", "2c", 0.25, 0.25, 0.7174]], "relaxed_in": "r²SCAN", "starting_structure": "a calculated one from the Alexandria database"}, "values": {"sites": {"Mg": {"Vzz_1e21_V_per_m2": -1.28, "asymmetry": 0.0, "Vzz_axis": "along c (towards a neighbouring Sn)", "isotope": "25Mg", "quadrupole_coupling_size_MHz": 6.14, "highest_NQR_line_MHz": 1.84}, "Ta": {"Vzz_1e21_V_per_m2": 14.3, "asymmetry": 0.0, "isotope": "181Ta", "quadrupole_coupling_size_MHz": 1099, "highest_NQR_line_MHz": 235}, "Sn": {"Vzz_1e21_V_per_m2": -5.4, "asymmetry": 0.0}}}, "ground_state": {"method": "r²SCAN", "program": "dft", "energy_above_hull_meV_per_atom": 49, "magnetic_order": "none"}, "notes_on_the_results": {"notes": ["At Ta and Sn, a coarser mesh of k-points may change the gradient by up to a quarter, or by 0.04 × 10²¹ V/m² where it is small."]}, "run_times": {"this_property": ["r²SCAN single point with electric field gradients (6 atoms, 3,150 k-points): 10 s on 16 vCPUs (AMD EPYC).", "r²SCAN single point with electric field gradients (6 atoms, 1,452 k-points): 16 s on 4 vCPUs (AMD EPYC).", "Together these used 3.7 vCPU-minutes."]}}